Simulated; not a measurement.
{"formula": "CaMg(CO3)2", "space_group": "R-3", "property": "orbital make-up of the electronic states", "method": {"name": "r²SCAN, with Löwdin's projections of the states", "program": "our DFT code", "known_error": "In our tests on 61 crystals, our DFT code and VASP agreed within 0.05 eV on a centre and 1 point on a share nine times in ten, but another choice of orbitals often changes a share by 10 to 60% of itself, and typically moves a centre by 0.1 eV, or by 0.3 for an early metal's d and 0.7 for a metal's p."}, "notes": ["Our DFT code projects the states on free atoms' orbitals, made orthogonal by Löwdin's method, and our own script averages over energy, so counts and shares are approximate.", "A shell's centre is the mean energy of the middle 80% of its filled states, over all its element's atoms, and its marks are the means around their 10% and 90% points. Its count includes its share of the bonds, so a formally empty shell has one too.", "What a shell has below the lowest energy that is counted, as in the 2s bands of N, O and F, is left out, so its count can be short.", "Energies are from the valence-band top, and states are counted down to −12 eV. A shell may have gaps between its marks, so its centre is a mean and needn't be a level. Weight in a distant band can pull a mark far out, and the centre too.", "The shares of the highest filled and the lowest empty state are means over any states that are degenerate with them. Those within 0.3 eV can differ, since a flatter band nearby can outweigh that state.", "The rest of the states lies in shells that aren't named, such as most elements' outer s, or in no orbital, as between the atoms. Most metals' empty p shells aren't projected on, so their neighbours' counts and shares take in part of that weight.", "The empty d shell of Ca is projected on for the shares, and not for the counts.", "The d shell of Ca is wide enough to take in part of the neighbours' states, so its weight in the filled states can be too high.", "The remaining notes are on the crystal's structure and ground state.", "The gap in r²SCAN is typically 20 to 30% too narrow, by our tests."], "values": {"filled_shells": {"C 2p": {"electrons_per_atom": 1.4, "centre_eV": -5.83, "lower_mark_eV": -6.4, "upper_mark_eV": -5.0}, "O 2p": {"electrons_per_atom": 4.9, "centre_eV": -2.97, "lower_mark_eV": -6.9, "upper_mark_eV": -0.4}}, "shares_within_0.3_eV_of_the_valence_band_top_percent": {"O 2p": 97, "Ca 3d": 1, "the rest": 1}, "shares_within_0.3_eV_of_the_conduction_band_bottom_percent": {"C 2p": 48, "O 2p": 29, "Ca 3d": 9, "the rest": 14}, "shares_of_the_highest_filled_state_percent": {"O 2p": 99, "the rest": 1}, "shares_of_the_lowest_empty_state_percent": {"C 2p": 48, "O 2p": 26, "Ca 3d": 6, "the rest": 20}}, "structure": {"cell": {"a": 4.81, "c": 15.938}, "sites": [["Ca", "3a", 0, 0, 0], ["Mg", "3b", 0, 0, 0.5], ["C", "6c", 0, 0, 0.2427], ["O", "18f", 0.0344, 0.2827, 0.2437]], "relaxed_in": "r²SCAN", "starting_structure": "a measured one from the Crystallography Open Database"}, "ground_state": {"method": "r²SCAN", "program": "our DFT code", "energy_above_hull_meV_per_atom": 0, "magnetic_order": "none"}, "run_times": {"this_property": ["Our DFT code, r²SCAN single point with density of states, 2 runs (10 atoms, 6×6×6 k-mesh, 14×14×14 k-mesh for the density of states): 7 to 9 s each on 16 vCPUs (AMD EPYC).", "Of these, the runs added for the analysis of the shells used 1.9 vCPU-minutes.", "Of these, the runs added for the analysis of the band edges used 2.4 vCPU-minutes."]}}